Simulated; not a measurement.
{"formula": "Y2HfIr3", "space_group": "P4/mmm", "property": "surface energy and work function", "of": {"face": "(0 0 1)", "terminations": ["half a plane of Y, with Ir at 1.81 Å beneath it as cut", "half a plane of Y, with Ir at 2.00 Å beneath it as cut"]}, "method": {"name": "r²SCAN on a slab", "program": "dft", "known_error": "In our r²SCAN tests, work functions were 0.2 eV too low on average and up to 0.7 (37 faces of 16 crystals), and five elements' mean surface energies within 21% of measurement; compounds' are untested."}, "notes": ["The surface stress is rough: in our test on one face of a metal, it went from 0.8 to 1.9 N/m with the mesh and the thickness.", "The cut leaves half of one plane on each side, and a face that ends in a whole plane can have very different values.", "The cut breaks 37.5 Y–Ir (2.94 to 3.06 Å), 23.4 Y–Y (3.27 to 3.63 Å) and 4.7 Y–Hf (3.56 Å) bonds per nm², for the two new faces together.", "The slab's two sides differ, so its energy and stress are their means, and any pair of numbers is in the order of the terminations.", "The slab is bare and stoichiometric. A learned potential (PET-OMat) chose its cut and starting positions, from which r²SCAN relaxed it, with its middle held. A reconstruction may have been missed, and no other thickness was tried.", "The values leave out spin–orbit coupling."], "values": {"mean_surface_energy_J_per_m2": 1.78, "work_function_eV": [2.25, 2.21], "mean_tensile_surface_stress_averaged_over_directions_N_per_m": 3.5, "outer_atoms_move_out_from_slab_middle_A": [{"Y": -0.31}, {"Y": -0.32}]}, "structure": {"cell": {"a": 3.266, "c": 10.75}, "sites": [["Y", "2g", 0, 0, 0.3313], ["Hf", "1a", 0, 0, 0], ["Ir", "1d", 0.5, 0.5, 0.5], ["Ir", "2h", 0.5, 0.5, 0.1451]], "relaxed_in": "r²SCAN", "starting_structure": "a guess, made by putting other elements into another crystal's structure, and relaxing or resizing it with learned potentials", "slab": {"atoms": 12, "thickness_A": 10.7, "surface_cell": {"a": 4.62, "b": 4.62, "gamma": 90.0}}}, "ground_state": {"method": "r²SCAN", "program": "dft", "energy_above_hull_meV_per_atom": 1, "magnetic_order": "none"}, "run_times": {"this_property": ["The learned potential PET-OMat, first guess at the structure, which DFT may not use (6 atoms): 7 s on 4 vCPUs (Intel Xeon).", "The learned potential PET-OMat, screening and relaxations of candidate slabs, 3 runs (at most 112 atoms): from 17 s (1 face) to 3.1 min (14 faces) on 16 vCPUs (AMD EPYC), summing to 4.2 min.", "r²SCAN relaxation in a fixed cell, 3 runs (cell with vacuum): from 29 s (12 atoms, 64 k-points, 4 steps) to 4.4 min (60 atoms, 36 k-points, 6 steps) on 16 vCPUs (Intel Xeon), summing to 5.8 min.", "r²SCAN single point, 4 runs: from 24 s (12 atoms, 1,008 k-points) to 4.6 min (60 atoms, 45 k-points, cell with vacuum) on 16 vCPUs (Intel Xeon), summing to 6.6 min.", "r²SCAN single point, 2 runs: 60 s (12 atoms, 144 k-points, cell with vacuum) and 80 s (6 atoms, 2,088 k-points) on 4 vCPUs (Intel Xeon).", "Together these used 4.6 vCPU-hours.", "These runs were for 3 cuts of its faces together."]}}